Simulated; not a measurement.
{"formula": "BaBiO2Cl", "space_group": "Cmcm", "property": "lattice thermal conductivity", "of": {"temperature_K": 600}, "method": {"name": "the phonons' Boltzmann equation with three-phonon, four-phonon and isotope scattering, and wave-like tunnelling between branches, on forces from r²SCAN", "program": "The DFT code, phono3py 4.13 and FourPhonon 1.3, with our own scripts for the force constants", "known_error": "In our test of r²SCAN near 300 K on 7 crystals with such strongly damped phonons, it was typically a factor of 1.4 from the measured value, and mostly too low."}, "notes": ["The crystal is taken as perfectly ordered, and any mixing of its elements on one kind of site, as in a solid solution, would usually lower the conductivity, and greatly if their masses differ widely.", "The conductivity is a mean over directions, for the perfect lattice as it is at 0 K, whether or not that survives to this temperature.", "The force constants were fitted to the forces in 128 randomly displaced supercells, with Born charges found by perturbation theory with r²SCAN.", "The strongest bonds set the cubic forces' share, which says little of a loosely held atom.", "The carriers' medians are weighted by the heat that each mode carries, and that of the free path needn't be the product of the other two. These medians follow whichever modes still carry the heat, so more scattering can raise them.", "The carriers' speed along a direction is only its part that way, and the figures that name no direction are of the mean.", "Branches are counted from the lowest at each wavevector.", "The phonons' mesh has 990 wavevectors, and a listed mode's share of the heat is that of all its equivalent wavevectors together. The modes nearest Γ also stand for the longer waves that the mesh misses, so their shares, and those of the lowest frequencies, depend on the mesh. The four-phonon rates are sampled at random, so the lifetime and share of a mode that is scattered mostly that way can be far off.", "Tunnelling between branches is in the conductivity, and is left out of the shares of the heat and of the medians.", "Wavevectors q are in the reciprocal axes of the conventional cell. After ≡ comes the shortest equivalent one.", "The vibrations are calculated without spin–orbit coupling, which can shift them with such heavy atoms.", "The remaining notes are on the crystal's structure and ground state.", "With spin–orbit coupling a gap in r²SCAN is usually too narrow, so it needn't be nearer the real one than the gap without."], "caution": "Some of these results are doubtful; see the notes after them.", "values": {"conductivity_W_per_m_K": 1.8, "conductivity_by_axis_W_per_m_K": {"a": 1.7, "b": 0.62, "c": 3.1}, "isotopically_pure_conductivity_W_per_m_K": 1.8, "conductivity_in_100_nm_grains_W_per_m_K": 1.6, "conductivity_by_axis_within_one_100_nm_grain_W_per_m_K": {"a": 1.5, "b": 0.5, "c": 2.8}, "frequency_below_which_heat_is_carried_in_100_nm_grains_cm-1": {"50%": 52, "90%": 356}, "percent_of_heat_by_the_lowest_three_branches_in_100_nm_grains": 60, "lattice_thermal_diffusivity_mm2_per_s": 1.0, "isochoric_heat_capacity_MJ_per_m3_K": 1.81, "heat_carriers": {"median_free_path_nm": 9.0, "median_speed_km_per_s": 1.8, "median_lifetime_ps": 5.7, "percent_of_heat_capacity_that_carries_half_the_heat": 3.6}, "heat_carriers_along_the_best_direction": {"median_speed_km_per_s": 1.7, "median_lifetime_ps": 5.3, "percent_of_heat_capacity_that_carries_half_the_heat": 2.9}, "heat_carriers_along_the_worst_direction": {"median_speed_km_per_s": 1.3, "median_lifetime_ps": 10, "percent_of_heat_capacity_that_carries_half_the_heat": 0.26}, "frequency_below_which_heat_is_carried_cm-1": {"50%": 48, "90%": 344}, "percent_of_heat_by_frequency_cm-1": {"0 to 50": 53, "50 to 100": 22, "100 to 150": 3, "150 to 200": 1, "200 to 250": 3, "250 to 300": 4, "300 to 350": 5, "350 to 400": 4, "400 to 450": 2, "over 450": 3}, "percent_of_heat_by_branch": {"1": 17, "2": 24, "3": 25, "4": 5, "5": 4, "6": 1, "7 to 30": 25}, "modes_that_carry_the_most_heat": [{"branch": 3, "at": "q = (0, 0, 1/11)", "equivalent_wavevectors": 2, "frequency_cm-1": 24, "speed_km_per_s": 4.3, "lifetime_ps": 23, "percent_of_heat": 1.8}, {"branch": 1, "at": "q = (0, 0, 1/11)", "equivalent_wavevectors": 2, "frequency_cm-1": 9, "speed_km_per_s": 1.7, "lifetime_ps": 130, "percent_of_heat": 1.5}, {"branch": 2, "at": "q = (1/9, 0, 0)", "equivalent_wavevectors": 2, "frequency_cm-1": 10, "speed_km_per_s": 1.6, "lifetime_ps": 110, "percent_of_heat": 1.5}, {"branch": 3, "at": "q = (0, 1/5, 0)", "equivalent_wavevectors": 2, "frequency_cm-1": 14, "speed_km_per_s": 2.7, "lifetime_ps": 50, "percent_of_heat": 1.4}, {"branch": 3, "at": "q = (1/9, 0, 1/11)", "equivalent_wavevectors": 4, "frequency_cm-1": 29, "speed_km_per_s": 3.5, "lifetime_ps": 14, "percent_of_heat": 1.3}, {"branch": 3, "at": "q = (1/9, 0, 0)", "equivalent_wavevectors": 2, "frequency_cm-1": 24, "speed_km_per_s": 3.7, "lifetime_ps": 20, "percent_of_heat": 1.3}, {"branch": 2, "at": "q = (1/9, 0, 1/11)", "equivalent_wavevectors": 4, "frequency_cm-1": 21, "speed_km_per_s": 2.4, "lifetime_ps": 24, "percent_of_heat": 1.1}, {"branch": 3, "at": "q = (1/9, 1/5, 1/11)", "equivalent_wavevectors": 8, "frequency_cm-1": 31, "speed_km_per_s": 3.2, "lifetime_ps": 7.7, "percent_of_heat": 1.1}], "heat_capacity_weighted_anharmonic_linewidth_percent_of_frequency": 6.7, "that_linewidth_without_four_phonon_scattering_percent": 3.9, "cubic_forces_at_classical_thermal_displacements_percent_of_harmonic": 24, "four_phonon_percent_of_heat_carrying_phonons_scattering": 15, "tunnelling_percent_of_conductivity": 10}, "structure": {"cell": {"a": 5.919, "b": 13.066, "c": 5.712}, "sites": [["Ba", "4c", 0, 0.1186, 0.25], ["Bi", "4c", 0, 0.4244, 0.25], ["O", "8e", 0.2743, 0, 0], ["Cl", "4c", 0, 0.7535, 0.25]], "relaxed_in": "r²SCAN", "starting_structure": "a calculated one from the Materials Project"}, "ground_state": {"method": "r²SCAN", "program": "dft", "energy_above_hull_meV_per_atom": 0, "magnetic_order": "none"}, "notes_on_the_results": {"notes": ["The conductivity would be 21% higher without four-phonon scattering, and 1% lower in the relaxation-time approximation.", "Our own correction for the longest sound waves, which phono3py's mesh samples poorly, gives 6% of the conductivity.", "The grains' walls are taken to scatter every phonon. The conductivity in grains includes 0.19 W/(m K) of tunnelling, which was calculated again with the walls' scattering added to the modes' widths. The values by axis within one grain include tunnelling.", "Tunnelling isn't calculated again for the mean values without four-phonon scattering and with one isotope of each element, but is held at 0.19 W/(m K).", "By the fitted force constants, the lowest optical mode at Γ is 78 cm⁻¹, moving the atoms mostly along c, with 43% of its kinetic energy on Bi, 41% on Ba and 13% on Cl; and the lowest mode of the waves that double the cell, at the zone-boundary point q = (1, 0, 0) ≡ (0, 1, 0), is 25 cm⁻¹, moving the atoms mostly along a, with 56% of its kinetic energy on Bi and 36% on Ba. Under 40 cm⁻¹ the fit can be off by tens of cm⁻¹, and can hide a weak instability. A mode can be low because its atoms are heavy, so these shares needn't show which atom is held most loosely.", "At 600 K its phonons are strongly damped. Heat then also shifts their frequencies, which is left out, and can change the value by a third or more.", "A separate calculation of its harmonic spectrum, by frozen waves, found no imaginary mode at its own wavevectors.", "The remaining notes are on the crystal's structure and ground state.", "Without spin–orbit coupling, a wide gap in r²SCAN of an oxide of Bi is typically within about 10% of the measured edge of absorption."]}, "run_times": {"this_property": ["Drawing of randomly displaced supercells: 1 s on 4 vCPUs (AMD EPYC).", "r²SCAN single point, 96 runs: from 11 s (30 atoms, 4 k-points) to 33 s (50 atoms, 4 k-points) on 4 vCPUs (AMD EPYC), summing to 32 min.", "r²SCAN single point, 36 runs: from 9 s (40 atoms, 2×2×2 k-mesh) to 14 s (50 atoms, 6 k-points) on 16 vCPUs (AMD EPYC), summing to 6.9 min.", "r²SCAN DFPT permittivity and Born charges with their ground state (10 atoms, 48 k-points, further k-points of its own for the field's response): 11 s on 16 vCPUs (AMD EPYC).", "phono3py and FourPhonon, phonon Boltzmann transport with three-phonon scattering and randomly sampled four-phonon processes, after a fit of force constants to given forces (10 atoms, 990 three-phonon q-points): 3.7 min on 16 vCPUs (Intel Xeon).", "Together these used 5.0 vCPU-hours."]}}